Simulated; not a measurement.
{"formula": "Ca2YbCu2O4Br2", "space_group": "I4/mmm", "property": "orbital make-up of the electronic states", "method": {"name": "r²SCAN+U+rVV10 (U = 3 eV on Cu), with Löwdin's projections of the states", "program": "our DFT code", "known_error": "In our tests on eleven compounds of Cr to Ni, VASP's U, which acts on other orbitals than our DFT code's, gave the d states 1 to 9 points more of the valence edge, in one made the lowest empty state another band's, and moved the d states' centre up by up to 0.4 eV and the anion's p down by up to 0.6 in the five where those were compared, while another choice of orbitals often changes a share by 10 to 60% of itself."}, "notes": ["Our DFT code projects the states on free atoms' orbitals, made orthogonal by Löwdin's method, and our own script averages over energy, so counts and shares are approximate.", "A shell's centre is the mean energy of the middle 80% of its filled states, over all its element's atoms, and its marks are the means around their 10% and 90% points. Its count includes its share of the bonds, so a formally empty shell has one too.", "What a shell has below the lowest energy that is counted, as in the 2s bands of N, O and F, is left out, so its count can be short.", "Energies are from the Fermi level, and states are counted down to −12 eV. A shell may have gaps between its marks, so its centre is a mean and needn't be a level. Weight in a distant band can pull a mark far out, and the centre too.", "The U lowers the filled states of the shell that it acts on and raises the empty ones, so these figures depend on its size.", "Densities of states are of both spins, and are converged to about 5%, except beside narrow peaks and in dips. Those at the Fermi level are averaged over about 0.1 eV, so beside a steep edge they take in its tail.", "The rest of the states lies in shells that aren't named, such as most elements' outer s, or in no orbital, as between the atoms. Most metals' empty p shells aren't projected on, so their neighbours' counts and shares take in part of that weight.", "The empty d shell of Ca is projected on for the shares, and not for the counts.", "The d shells of Ca and Yb are wide enough to take in part of the neighbours' states, so their weight in the filled states and at the Fermi level can be too high.", "These states are calculated without spin–orbit coupling, which would split Br 4p and Yb 4f.", "The remaining notes are on the crystal's structure and ground state.", "r²SCAN binds trivalent Yb too weakly, by about 0.6 eV for each Yb atom beyond its usual error, and divalent YbCl₂ by 0.4, in our tests against measurement. It also puts Yb's filled 4f levels too high, which narrows the gap of a compound of divalent Yb or closes it.", "r²SCAN+U+rVV10 can choose the wrong magnetic order, or give one to a crystal that really has none."], "caution": "The crystal's structure or ground state is in some doubt; see the notes after the results.", "values": {"filled_shells": {"Yb 5d": {"electrons_per_atom": 1.1, "centre_eV": -4.91, "lower_mark_eV": -6.9, "upper_mark_eV": -2.7}, "Yb 4f": {"electrons_per_atom": 13.5, "centre_eV": -1.49, "lower_mark_eV": -2.1, "upper_mark_eV": -0.8}, "Cu 3d": {"electrons_per_atom": 9.4, "centre_eV": -3.94, "lower_mark_eV": -6.1, "upper_mark_eV": -2.0}, "O 2p": {"electrons_per_atom": 5.1, "centre_eV": -4.36, "lower_mark_eV": -6.6, "upper_mark_eV": -2.1}, "Br 4p": {"electrons_per_atom": 5.7, "centre_eV": -3.97, "lower_mark_eV": -5.2, "upper_mark_eV": -2.7}}, "states_at_the_fermi_level_per_eV_per_atom": 0.53, "mean_states_per_eV_per_atom_in_ranges_from_the_fermi_level": {"−1.5 to 0 eV": 0.37, "−0.3 to 0 eV": 0.24, "0 to 0.3 eV": 0.2, "0 to 1.5 eV": 0.1}, "shares_at_the_fermi_level_percent": {"Yb 4f": 83, "Cu 3d": 7, "O 2p": 7, "the rest": 2}, "states_at_the_fermi_level_per_eV_per_atom_of_its_element": {"Ca 3d": 0.012, "Yb 5d": 0.005, "Yb 4f": 4.89, "Cu 3d": 0.21, "O 2p": 0.1, "Br 4p": 0.004}}, "structure": {"cell": {"a": 3.882, "c": 22.934}, "sites": [["Ca", "4e", 0, 0, 0.1338], ["Yb", "2a", 0, 0, 0], ["Cu", "4e", 0, 0, 0.4362], ["O", "8g", 0, 0.5, 0.065], ["Br", "4e", 0, 0, 0.3068]], "relaxed_in": "r²SCAN+U+rVV10 (U = 3 eV on Cu)", "starting_structure": "a calculated one from the Open Quantum Materials Database"}, "ground_state": {"method": "r²SCAN+U+rVV10", "program": "our DFT code", "energy_above_hull_meV_per_atom": 79, "magnetic_order": "antiferromagnetic"}, "notes_on_the_results": {"notes": ["Within 1.5 eV of the Fermi level the density of states, per eV and atom and averaged over about 0.1 eV, is highest (1.99) at the lower end of that range. Within 1.5 eV of the Fermi level it is lowest (0.057) at +0.45 eV.", "The remaining notes are on the crystal's structure and ground state.", "The electrons with a U may settle in several states, and this is the lowest that a search found in this cell.", "The crystal comes out as a metal with its U, which suits insulators: a U favours moments, and an order of charges or orbitals that would open a gap can be missed."]}, "run_times": {"this_property": ["Our DFT code, r²SCAN+U+rVV10 single point with density of states, 2 runs (22 atoms, 405 k-points, 2,601-point k-mesh for the density of states, spin-polarised): 11 to 23 min each on 16 vCPUs (Intel Xeon).", "Of these, the runs added for the analysis of the shells (methods run: r²SCAN+U+rVV10) used 6.0 vCPU-hours.", "Of these, the runs added for the analysis of the Fermi level (methods run: r²SCAN+U+rVV10) used 2.9 vCPU-hours.", "A calculation may also rest on runs that weren't added for it."]}}